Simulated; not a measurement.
{"formula": "BiO(NO3)", "space_group": "Pcca", "property": "one free layer's structure and bands, and the energy to peel it off the crystal", "method": {"name": "r²SCAN+rVV10, with HSE06 for the gap that is marked so", "program": "dft", "known_error": "In our tests its exfoliation energies lay within the wide scatter of measurements for three crystals and 35% under the one measurement for a fourth, the gaps of 11 monolayers were on average a fifth narrower than tunnelling spectra give on a substrate (which itself narrows them), and the ionisation energies of three dichalcogenides were within 0.15 eV of the usual values on a substrate, so that with the narrow gaps their affinities came out 0.4 to 0.6 eV too large, while wide-gap BN's ionisation energy was 1.5 eV too small. Those tests were all without HSE06."}, "notes": ["X lies along the layer's a, and Y along its b.", "Here k is in the reciprocal vectors of the layer's cell.", "The layer's other figures leave out spin–orbit coupling.", "The shortest contact between the crystal's layers is O–O.", "The layer was relaxed with about 14 Å of vacuum between its images, keeping its symmetry, and wasn't tested for distortions or unstable vibrations. Its cell is converged to about 0.3% by its stress, with any steps made between relaxations in fixed cells.", "The space group and the ground state are the bulk crystal's, as are the sizes of the errors in the later notes, though their warnings about the method hold for the layer too.", "The remaining notes are on the crystal's structure and ground state.", "Without spin–orbit coupling, a wide gap in r²SCAN+rVV10 of an oxide of Bi is typically within about 10% of the measured edge of absorption.", "With spin–orbit coupling a gap in r²SCAN+rVV10 is usually too narrow, so it needn't be nearer the real one than the gap without."], "caution": "Some of these results are doubtful; see the notes after them.", "values": {"exfoliation_energy_meV_per_Å2": 25.5, "exfoliation_energy_meV_per_atom": 34, "layer_band_gap_eV": 3.23, "layer_gap_is_direct": null, "layer_least_direct_gap_eV": 3.31, "layer_least_direct_gap_at": "a point 0.3 of the way from Γ to Y", "layer_band_gap_hse06_eV": 4.29, "layer_band_gap_with_spin_orbit_eV": 2.59, "layer_ionisation_energy_eV": 8.7, "layer_electron_affinity_eV": 5.48, "layer_magnetic_order": "none", "layer_thickness_between_outermost_nuclei_Å": 9.21, "layer_strain_when_freed_percent": -1.0, "layer_spacing_in_the_crystal_Å": 9.22, "shortest_contact_between_layers_Å": 2.82}, "structure": {"free_layer": {"layer_group_in_its_standard_setting": "pbaa", "cell": {"a": 5.572, "b": 5.591, "gamma": 90.0}, "columns": ["element", "x", "y", "height_Å"], "atoms": [["Bi", 0.0, 0.25, -1.234], ["Bi", 0.5, 0.75, -1.234], ["Bi", 0.0, 0.75, 1.234], ["Bi", 0.5, 0.25, 1.234], ["N", 0.0, 0.75, -3.415], ["N", 0.5, 0.25, -3.415], ["N", 0.0, 0.25, 3.415], ["N", 0.5, 0.75, 3.415], ["O", 0.0, 0.75, -4.607], ["O", 0.5, 0.25, -4.607], ["O", 0.1381, 0.6117, -2.727], ["O", 0.3619, 0.1117, -2.727], ["O", 0.6381, 0.3883, -2.727], ["O", 0.8619, 0.8883, -2.727], ["O", 0.25, 0.4877, 0.0], ["O", 0.25, 0.9877, 0.0], ["O", 0.75, 0.0123, 0.0], ["O", 0.75, 0.5123, 0.0], ["O", 0.1381, 0.1117, 2.727], ["O", 0.3619, 0.6117, 2.727], ["O", 0.6381, 0.8883, 2.727], ["O", 0.8619, 0.3883, 2.727], ["O", 0.0, 0.25, 4.607], ["O", 0.5, 0.75, 4.607]], "relaxed_in": "r²SCAN+rVV10"}, "bulk_crystal": {"cell": {"a": 5.63, "b": 9.223, "c": 5.646}, "sites": [["Bi", "4c", 0, 0.1321, 0.25], ["N", "4c", 0, 0.6366, 0.25], ["O", "4c", 0, 0.5067, 0.25], ["O", "4d", 0.25, 0, 0.0141], ["O", "8f", 0.1351, 0.2896, 0.8878]], "relaxed_in": "r²SCAN+rVV10", "starting_structure": "a guess, made by putting other elements into another crystal's structure, and relaxing or resizing it with learned potentials"}}, "ground_state": {"method": "r²SCAN+rVV10", "program": "dft", "energy_above_hull_meV_per_atom": 0, "magnetic_order": "none"}, "notes_on_the_results": {"notes": ["The layer's gap comes out indirect, with its valence top at a point near k = (0.42, 0.47) and its conduction bottom at a point 0.3 of the way from Γ to Y, but by under 0.1 eV, too little for the method to settle.", "In HSE06, by the DFT code, at the same positions and without spin–orbit coupling, the layer's gap is 4.29 eV, direct or nearly so. The crystal's gap in HSE06 is 4.09 eV.", "In the DFT code's r²SCAN+rVV10, the layer's gap is 2.59 eV with spin–orbit coupling and 3.23 eV without."]}, "run_times": {"this_property": ["r²SCAN+rVV10 single point, 8 runs (24 atoms): from 12 s (48 k-points) to 26 s (16 k-points, cell with vacuum) on 4 vCPUs (Intel Xeon), summing to 2.6 min.", "r²SCAN+rVV10 relaxation in a fixed cell, 4 runs (24 atoms, 16 k-points, cell with vacuum, 6 steps): 8 to 18 s each on 16 vCPUs, summing to 47 s.", "r²SCAN+rVV10 single point with band energies, 4 runs (24 atoms, 16 k-points, cell with vacuum): from 11 s to 32 s (both of those: bands at 46 k-points) on 16 vCPUs, summing to 83 s.", "HSE06 single point with band energies (24 atoms, 12 k-points, bands at 3 k-points, cell with vacuum): 24 s on 32 vCPUs (Intel Xeon).", "HSE06 single point with band energies (24 atoms, 18 k-points, bands at 3 k-points): 10 s on 16 vCPUs (AMD EPYC).", "HSE06 single point with band energies (24 atoms, 18 k-points, bands at 1 k-point): 18 s on 16 vCPUs (AMD EPYC).", "r²SCAN+rVV10+SOC single point with band energies, 2 runs (24 atoms, 12 k-points, cell with vacuum): 23 s (with a search for the band edges over many further k-points) and 44 s (bands at 16 k-points) on 16 vCPUs (Intel Xeon).", "Together these used 83 vCPU-minutes."]}}